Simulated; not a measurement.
{"formula": "Hg3SbAsS3", "space_group": "P2_1/c", "property": "refractive index and optical absorption", "method": {"name": "r²SCAN+rVV10 by independent particles, moved to HSE06's gap, without excitons, local fields, phonons or spin–orbit coupling", "program": "dft", "known_error": "In our tests on 54 crystals with direct gaps over 1.2 eV, it missed the refractive index measured below the gap by 3% on average, while Abbe numbers were about a quarter too high, and absorption near the edge was often only half the measured."}, "notes": ["Local fields would lower the index and the absorption most for light polarised perpendicular to its layers. In our tests on four layered semiconductors, that index less the one within the layers was 0.2 to 0.6 too high, so a large birefringence may be half the real one, and a small one many times too small or of the wrong sign. If p, d or f levels of Hg and Sb form a band edge, spin–orbit coupling mixes them, which can brighten a weak or forbidden transition, though not one that parity forbids, and can shrink the spread between polarisations.", "The onsets share the error of HSE06's gap. In our tests on 150 semiconductors to which it gave 1 to 4 eV, HSE06 missed the measured gap by 0.3 eV on average, and was up to about 1 eV too narrow in ionic ones.", "Coordinates of k are in the reciprocal axes of the conventional cell.", "The remaining notes are on the crystal's structure and ground state.", "The gap in r²SCAN+rVV10 is typically 20 to 30% too narrow, by our tests."], "caution": "Some of these results are doubtful; see the notes after them.", "values": {"refractive_index_at_long_wavelengths": 3.08, "electronic_permittivity": 9.47, "refractive_index_at_589_nm": 3.59, "refractive_index_at_589_nm_by_polarisation": {"at 12° from a": 3.51, "along b": 3.62, "at 47° from c": 3.63}, "birefringence_at_long_wavelengths": 0.1, "birefringence_at_589_nm": 0.122, "abbe_number": null, "onset_of_direct_absorption_at_1_per_μm_eV": 2.33, "onset_above_band_gap_eV": 0.36, "onset_of_direct_absorption_at_10_per_μm_eV": 2.66, "direct_absorption_at_589_nm_per_μm": 0.17, "efficiency_of_an_ideal_solar_cell_0.5_μm_thick_by_direct_absorption_percent": 15.0}, "structure": {"cell": {"a": 11.619, "b": 4.4, "c": 19.262, "beta": 125.19}, "sites": [["Hg", "4e", 0.0553, 0.2311, 0.4249], ["Hg", "4e", 0.2029, 0.7137, 0.3127], ["Hg", "4e", 0.2998, 0.135, 0.6813], ["Sb", "4e", 0.409, 0.6885, 0.5514], ["As", "4e", 0.0942, 0.1499, 0.6916], ["S", "4e", 0.1834, 0.6096, 0.5369], ["S", "4e", 0.3114, 0.0644, 0.4306], ["S", "4e", 0.4952, 0.0517, 0.6687]], "relaxed_in": "r²SCAN+rVV10", "starting_structure": "a measured one from the Crystallography Open Database"}, "ground_state": {"method": "r²SCAN+rVV10", "program": "dft", "energy_above_hull_meV_per_atom": 0, "magnetic_order": "none"}, "notes_on_the_results": {"notes": ["Every transition is moved up by 0.38 eV, which makes the least direct gap 2.07 eV, as in HSE06. The band gap in HSE06 is 1.97 eV, and without phonons nothing is absorbed between the two.", "The transition across r²SCAN+rVV10's least direct gap, at a point near k = (0.19, 0, −0.33), is weak: its Kane energy 2|p|²/m is 0.07 eV, as a mean over polarisations. The first transition at that point whose mean Kane energy is 1 eV or more lies 0.72 eV higher.", "Some polarisation reaches 1 per μm at 2.26 eV, and at 2.49 eV all of them do, a spread of 0.23 eV. The first polarisation lies along b and the last nearly perpendicular to the ab plane, 90° apart.", "Up to 9 eV, the mean ε₂, smoothed by 0.1 eV, has a peak of 16 at 4.1 eV.", "Light of 589 nm lies above the direct gap, so the index there is the real part of a complex one, which we haven't tested and which can change fast with the wavelength. The mean index rises by 0.6587 from 656 to 486 nm, for an Abbe number of 3.9, which doesn't count, since the crystal absorbs at or near those wavelengths.", "Sunlight (AM1.5G) offers 15.2 mA/cm² above the band gap of 1.97 eV, of which a film 500 nm thick on a mirror, with no reflection at its front, absorbs 9.8 by direct transitions. With only the radiative loss of a perfect absorber with that gap, a film's efficiency would be 15.0%."]}, "run_times": {"this_property": ["HSE06 single point with band energies (32 atoms, 10 k-points, bands at 8 k-points): 73 s on 32 vCPUs (Intel Xeon).", "r²SCAN+rVV10 single point with independent-particle optics (32 atoms, 20 k-points, 10-point k-mesh for the optics, 362 bands, k·p interpolation between the k-points): 71 s on 16 vCPUs (Intel Xeon).", "r²SCAN+rVV10 single point with independent-particle optics (32 atoms, 20 k-points, 1 k-point for the optics, 56 empty bands): 51 s on 16 vCPUs (Intel Xeon).", "Together these used 71 vCPU-minutes."]}}